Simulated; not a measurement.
{"material": "amorphous Sn₇₄Hf₂₆ oxide", "family": "amorphous oxide semiconductors", "design": {"base": "Sn", "second": "Hf", "second_percent": 26, "third": null, "third_percent": 0, "fourth": null, "fourth_percent": 0}, "nominal_atomic_percent": {"Hf": 8.67, "O": 66.67, "Sn": 24.67}, "method": "One cell of this glass, which learned potentials quenched from the melt and DFT then relaxed. One cell's values scatter about the glass's. Springs kept the hot anions from pairing. So fast a quench leaves more disorder than a real glass has, and the composition may really crystallise or unmix. VASP then calculated the cells in r²SCAN+rVV10 at one k-point, without spin. A learned potential proposes how the ions follow a strain or a field, and directions in which it slides are pinned. That can leave one cell's modulus a fifth too high. The moduli are Voigt's averages, an upper bound. Neighbours are counted within 1.32 times the cation's usual distance to its three nearest anions, and their means are over the cations. The mean bond length averages each kind of bond's median. The formation energy is from the elements' crystals and molecules, with no correction. The electrons' responses are plain r²SCAN's. The spectrum is of independent electrons on a finer mesh, with the empty bands raised by HSE06's shift. Tauc's line is fitted where α is 30,000 to 200,000 per cm, and no gap is given where it ends well below the cells' lowest transitions. The index is at 633 nm, from ε∞ in a finite field, with that spectrum's dispersion.", "check_against_measurements": {"summary": "Against measurements on dense films and bulk glasses of oxides and oxynitrides, this method's mean error, and its root-mean-square error in a change, were: density 1% low and 5% (45 cases); Young's modulus 18% low and 21% (29 cases); index 1% high and 3% (34 cases); dielectric constant κ 3% low and 37% (76 cases); Tauc gap 13% low and 23% (31 cases, and 1 with no value). Over amorphous materials of all sorts, they were 1% high and 2% for 50 bond lengths, and 1% high and 13% for 53 coordination numbers. No formation energy or thermal conductivity was compared.", "properties": {"density": {"bar": "met", "least_change_taken_as_resolved": "12%"}, "Young's modulus": {"bar": "missed, with an error in a change of 21% (23% among films), against a bar of 11% and 64% for predicting no change", "least_change_taken_as_resolved": "26%"}, "refractive index": {"bar": "missed, with an error in a change of 4.1% among films, against a bar of 3.5% and 19% for predicting no change", "least_change_taken_as_resolved": "7%"}, "dielectric constant κ": {"bar": "missed, with an error in a change of 37% (45% among films), against a bar of 15% and 90% for predicting no change", "least_change_taken_as_resolved": "57%"}, "mean bond length": {"bar": "missed, with an error in a change of 2.7% among films, against a bar of 2% and 22% for predicting no change", "least_change_taken_as_resolved": "4%"}, "mean coordination number": {"bar": "missed, with an error in a change of 13% (15% among films), against a bar of 10% and 69% for predicting no change", "least_change_taken_as_resolved": "17%"}}}, "atoms_in_the_cell": {"Hf": 8, "O": 66, "Sn": 25}, "density_g_per_cm3": 7.299, "youngs_modulus_gpa": 131.881, "mean_coordination": 5.939, "mean_bond_length_angstrom": 2.071, "formation_energy_ev_per_atom": -2.217, "static_dielectric_constant": 14.756, "bulk_modulus_gpa": 113.325, "shear_modulus_gpa": 50.489, "hse06_gap_between_levels_at_gamma_ev": 2.821, "failures": [], "structure_from_the_learned_potential": {"cubic_cell_side_angstrom": 10.765, "positions_angstrom": {"Hf": [[7.758, 2.602, 2.259], [1.351, 1.25, 7.738], [2.075, 4.267, 2.49], [7.572, 9.059, 6.333], [3.56, 0.046, 1.832], [3.246, 5.793, 8.992], [8.337, 6.258, 8.755], [5.67, 4.417, 0.274]], "O": [[10.115, 0.909, 4.486], [6.587, 7.08, 7.983], [0.858, 8.474, 6.765], [4.429, 0.615, 6.891], [0.719, 7.206, 4.383], [7.5, 7.449, 10.388], [0.734, 1.942, 9.573], [9.7, 2.196, 1.447], [7.133, 4.655, 9.657], [7.594, 0.27, 7.057], [4.645, 10.226, 3.674], [4.638, 4.715, 7.68], [8.991, 6.019, 3.48], [4.819, 6.295, 10.445], [8.953, 2.425, 6.567], [1.321, 4.904, 9.354], [8.226, 8.663, 2.085], [6.388, 2.495, 0.717], [1.645, 0.723, 5.774], [2.988, 2.271, 8.447], [0.793, 3.002, 6.843], [8.527, 8.829, 8.049], [10.678, 4.914, 5.459], [3.13, 9.415, 5.697], [7.884, 0.705, 2.274], [3.997, 7.669, 8.399], [3.806, 4.07, 10.182], [10.463, 0.113, 7.37], [6.776, 4.806, 1.95], [8.761, 1.962, 9.403], [7.236, 10.424, 4.679], [5.888, 4.997, 4.549], [5.988, 7.943, 3.243], [5.27, 9.827, 9.243], [7.737, 10.37, 10.284], [0.784, 2.944, 3.48], [2.213, 10.175, 8.491], [1.841, 7.337, 9.777], [9.971, 7.276, 9.657], [3.337, 1.603, 3.281], [9.564, 4.318, 8.729], [1.334, 3.514, 0.793], [4.05, 3.97, 2.056], [3.087, 7.49, 3.678], [8.583, 2.982, 4.087], [9.8, 4.93, 0.544], [6.419, 2.84, 6.495], [9.826, 6.502, 7.24], [0.918, 9.94, 3.459], [5.541, 10.277, 1.247], [2.789, 9.086, 1.507], [9.353, 8.783, 5.227], [7.682, 4.988, 7.135], [1.711, 0.92, 1.262], [2.087, 5.845, 7.135], [10.302, 9.866, 9.907], [4.325, 6.769, 5.787], [6.026, 2.119, 8.922], [3.88, 2.661, 5.582], [5.574, 8.993, 6.346], [7.39, 7.045, 5.418], [2.845, 4.699, 4.303], [1.661, 6.083, 1.804], [10.716, 7.918, 1.246], [4.002, 1.127, 0.111], [6.194, 2.196, 3.709]], "Sn": [[9.005, 8.702, 0.292], [6.837, 9.886, 2.762], [4.659, 3.477, 3.924], [0.486, 6.226, 0.127], [10.339, 2.937, 5.141], [0.246, 9.95, 5.462], [5.687, 7.895, 9.621], [8.868, 0.022, 8.632], [3.969, 9.543, 7.608], [3.523, 0.659, 5.05], [7.515, 1.578, 5.33], [7.763, 3.21, 8.117], [1.455, 8.107, 2.591], [4.675, 2.611, 7.461], [0.34, 4.878, 7.512], [10.181, 3.166, 10.471], [0.295, 1.133, 2.63], [0.735, 8.684, 8.724], [2.384, 6.375, 5.252], [7.073, 6.225, 3.372], [4.586, 8.428, 4.637], [5.963, 5.786, 6.486], [6.015, 0.723, 10.428], [9.644, 6.727, 5.207], [2.573, 2.434, 10.447]]}}, "structure_relaxed_by_dft": {"cubic_cell_side_angstrom": 10.744, "positions_angstrom": {"Hf": [[7.754, 2.641, 2.257], [1.361, 1.236, 7.712], [2.097, 4.155, 2.487], [7.546, 9.021, 6.34], [3.499, 0.072, 1.831], [3.248, 5.773, 8.964], [8.329, 6.213, 8.775], [5.639, 4.408, 0.3]], "O": [[10.015, 0.882, 4.528], [6.595, 7.072, 7.964], [0.865, 8.447, 6.784], [4.384, 0.615, 6.869], [0.727, 7.232, 4.405], [7.489, 7.426, 10.38], [0.717, 1.922, 9.534], [9.664, 2.252, 1.426], [7.115, 4.623, 9.64], [7.604, 0.263, 7.028], [4.552, 10.243, 3.66], [4.639, 4.705, 7.659], [8.994, 6.042, 3.45], [4.825, 6.279, 10.429], [8.959, 2.436, 6.566], [1.329, 4.887, 9.327], [8.225, 8.642, 2.082], [6.377, 2.476, 0.728], [1.616, 0.742, 5.725], [2.985, 2.282, 8.411], [0.814, 3.001, 6.828], [8.496, 8.828, 8.07], [10.682, 4.913, 5.427], [3.088, 9.391, 5.674], [8.004, 0.706, 2.337], [4.002, 7.64, 8.381], [3.789, 4.061, 10.157], [10.449, 0.107, 7.372], [6.807, 4.791, 1.95], [8.732, 1.961, 9.388], [7.176, 10.378, 4.683], [5.884, 4.991, 4.521], [5.973, 7.955, 3.22], [5.261, 9.811, 9.222], [7.719, 10.359, 10.295], [0.765, 2.868, 3.469], [2.215, 10.158, 8.489], [1.86, 7.308, 9.781], [9.963, 7.255, 9.644], [3.35, 1.704, 3.243], [9.551, 4.302, 8.689], [1.309, 3.513, 0.762], [4.103, 4.009, 2.025], [3.105, 7.446, 3.639], [8.583, 3.018, 4.085], [9.723, 4.946, 0.486], [6.426, 2.804, 6.461], [9.796, 6.483, 7.232], [0.89, 9.912, 3.459], [5.523, 10.319, 1.285], [2.777, 9.061, 1.507], [9.326, 8.763, 5.244], [7.665, 4.98, 7.119], [1.648, 0.922, 1.311], [2.096, 5.839, 7.116], [10.294, 9.861, 9.923], [4.324, 6.761, 5.764], [6.004, 2.11, 8.903], [3.893, 2.674, 5.562], [5.544, 8.978, 6.328], [7.369, 7.034, 5.391], [2.824, 4.669, 4.288], [1.623, 5.997, 1.852], [10.703, 7.896, 1.252], [3.959, 1.119, 0.104], [6.22, 2.169, 3.69]], "Sn": [[8.996, 8.677, 0.288], [6.859, 9.898, 2.746], [4.687, 3.456, 3.893], [0.494, 6.193, 0.15], [10.34, 2.931, 5.139], [0.245, 9.906, 5.469], [5.686, 7.88, 9.596], [8.853, 0.03, 8.635], [3.948, 9.509, 7.579], [3.495, 0.692, 5.022], [7.56, 1.556, 5.304], [7.744, 3.2, 8.087], [1.457, 8.062, 2.591], [4.68, 2.603, 7.433], [0.349, 4.879, 7.488], [10.152, 3.173, 10.419], [0.158, 1.074, 2.626], [0.743, 8.661, 8.741], [2.394, 6.349, 5.223], [7.072, 6.243, 3.358], [4.56, 8.43, 4.608], [5.953, 5.778, 6.462], [5.986, 0.722, 10.4], [9.628, 6.711, 5.201], [2.55, 2.437, 10.39]]}}, "run_times": ["melt and quench on the learned potential PET-MAD-S 1.6 (with VASP's single points, to correct its pressure), 6 runs (99 to 102 atoms): 2,201 to 5,829 s each on 16 vCPUs (AMD EPYC, Intel Xeon).", "r²SCAN+rVV10 relaxation in VASP, 6 runs (99 to 102 atoms): 496 to 2,157 s each on 16 vCPUs (AMD EPYC, Intel Xeon).", "r²SCAN response to a field in VASP, 4 runs (99 to 102 atoms): 1,207 to 2,311 s each on 16 vCPUs (AMD EPYC, Intel Xeon).", "r²SCAN+rVV10 force constants in VASP, 4 runs (99 to 102 atoms): 431 to 1,086 s each on 16 vCPUs (AMD EPYC).", "r²SCAN+rVV10 elastic constants in VASP, 5 runs (99 to 102 atoms): 1,103 to 1,270 s each on 16 vCPUs (AMD EPYC, Intel Xeon).", "HSE06 levels in VASP, 4 runs (99 to 102 atoms): 248 to 405 s each on 16 vCPUs (AMD EPYC, Intel Xeon).", "r²SCAN optical spectrum in VASP, 4 runs (99 to 102 atoms): 1,316 to 2,142 s each on 16 vCPUs (AMD EPYC, Intel Xeon).", "r²SCAN+rVV10 elastic constants in VASP, with no result: 1,232 s on 16 vCPUs (AMD EPYC)."]}